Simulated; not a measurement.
{"material": "amorphous SiO₂/largely crystalline HfO₂ with an oxide layer of 75% Mg and 25% Sc", "family": "dipole layers between amorphous silica and largely crystalline hafnia", "design": {"dopant": "Mg", "codopant": "Sc", "share": 25}, "added_cations_1e14_per_cm2": {"Mg": 5.44, "Sc": 1.81}, "method": "Learned potentials made this structure. NEP89 quenched the two films, and PET-MAD relaxed them, and then, with every mass set to 25 u, melted the middle of the stack at 5000 K, held it at 3200 K for 4.5 ps, cooled it to 1400 K in 9 ps and then to 100 K, and relaxed it. r²SCAN at 500 eV (PAW, Γ point, dipole correction) then relaxed it for up to 12 steps, towards 0.12 eV/Å. Atoms tagged 0 stayed where the potentials put them, and those tagged 2 moved as one body. The undoped stacks' and crystalline oxides' values were calculated beforehand in the DFT code, with the same PAW files. A threshold shift is the vacuum step of a blank, which is the same stack with a layer of HfO₂, less this stack's.", "check_against_measurements": "This method missed its check: for six elements, differences between mean shifts were 0.32 V off, where 0.25 was allowed and predicting no change gives 0.44. That supports a large change's direction, and not its size. The other quantities are unchecked. Measured with Sc alone, in other stacks: −0.05 V for a whole film of its oxide, with fixed charge taken out (Adachi et al., ECS Transactions 11(4), 157, 2007).", "limits": "There is no silicon channel, gate metal or fixed charge, and the layer was put at the interface by hand. The potentials have no explicit long-range electrostatics. PET-MAD's energies favour large dipoles more than r²SCAN's do, so it probably exaggerates differences between layers. The slab's free faces can set its gap. The melt's height is fixed by an assumed volume for each oxide, which the added thickness mostly repeats.", "note": "This is one small glass. Its step scatters from glass to glass by 0.6 to 1.2 V, depending on the layer, so only the mean of many is a prediction. A state's shares are as the DFT code divides it among the atoms, and another division would give other shares.", "zero_of_the_shifts": "The blank only adds HfO₂ to HfO₂, which should shift nothing, yet its vacuum step lies 0.26 ± 0.05 V from that of the stack with no layer, for an unknown cause. So the zero of these shifts is unsure by about that much, and those from the blank were mostly more negative than the measured ones.", "threshold_shift_of_all_cells_V": {"mean": -0.385, "standard_error": 0.079, "cells": 128, "mean_from_the_stack_with_no_layer": -0.121}, "r2SCAN": {"vacuum_step_hafnia_less_silica_eV": -0.551, "slab_gap_eV": 4.454, "highest_filled_state_shares": {"Si": 0.0, "O": 0.94, "Hf": 0.04, "Mg": 0.01, "Sc": 0.0}, "lowest_empty_state_shares": {"Si": 0.0, "O": 0.39, "Hf": 0.6, "Mg": 0.0, "Sc": 0.0}, "threshold_shift_V": -1.362, "largest_force_left_eV_per_angstrom": 0.06, "dopants": {"Mg": {"effective_coordination_number": 4.59, "oxygen_bond_angstrom": 2.048, "share_of_its_oxygens_on_Si": 0.64, "share_of_its_oxygens_on_Hf": 0.56}, "Sc": {"effective_coordination_number": 5.71, "oxygen_bond_angstrom": 2.109, "share_of_its_oxygens_on_Si": 0.18, "share_of_its_oxygens_on_Hf": 0.82}}, "Si_O_Si_bridges": 41, "oxygens_on_one_Si": 15, "O_O_bonds": 0}, "structure_from_the_learned_potentials": {"cell_angstrom": [10.5, 10.5, 28.0], "elements": "Si Si O O O O Si Si O Si Si Si O O Si O O O O O Si Si Si O Si Si O O Si Si O Si O O O O O Si Si O O O O O O O O O O O Si O Si O O O Si O O O Si O O O O O O O O Si Si O O O O O O O O Hf Hf O Hf Hf O O Hf O O Hf Hf O O O Hf O O O O O O O Hf O O Hf Hf Hf Hf O O Hf Hf O O O Hf Hf O O O O O O Hf O O Hf Hf O O O O Hf O O Hf O O O Hf O Hf O O O O O Mg O Mg O Mg O Mg Sc Mg O Mg O Sc", "tags": "01010001011101111101010101100000111011110001101110110101101000011001101012222211222222211221121212121111111222211221222111212212121221111122111111111111111111111", "positions_angstrom": [[0.085, 1.847, 6.301], [1.08, 8.246, 9.437], [5.733, 1.923, 8.963], [1.506, 3.474, 11.595], [9.48, 2.924, 5.669], [9.494, 8.159, 6.24], [8.336, 3.964, 6.296], [1.196, 8.867, 12.53], [6.788, 7.422, 6.011], [3.14, 3.411, 11.52], [6.956, 1.999, 9.958], [4.481, 8.701, 13.069], [6.843, 3.628, 5.722], [4.15, 5.422, 14.829], [5.821, 7.398, 10.637], [3.661, 2.202, 12.521], [5.183, 7.431, 12.134], [0.762, 7.265, 13.246], [8.656, 5.58, 6.192], [0.744, 6.358, 18.252], [0.212, 9.227, 6.592], [10.363, 3.247, 11.716], [4.4, 2.756, 8.568], [10.024, 1.84, 12.426], [8.275, 7.118, 6.672], [8.647, 7.093, 9.773], [1.574, 8.826, 10.868], [4.267, 8.167, 5.229], [3.259, 9.254, 5.979], [3.869, 7.798, 8.348], [1.657, 8.867, 5.868], [5.261, 3.991, 5.983], [9.916, 5.906, 15.284], [8.506, 5.663, 10.46], [1.719, 4.296, 14.525], [4.216, 2.88, 5.358], [8.642, 7.42, 13.823], [6.293, 0.472, 12.616], [7.146, 4.964, 11.014], [3.659, 3.172, 9.972], [1.594, 2.156, 5.751], [10.28, 0.24, 6.104], [2.362, 7.375, 8.776], [4.881, 8.125, 9.58], [1.207, 10.147, 13.652], [8.092, 7.309, 8.293], [8.325, 1.518, 9.266], [2.897, 8.486, 13.0], [7.117, 3.51, 10.439], [3.715, 9.208, 7.55], [4.087, 1.634, 13.997], [7.449, 7.979, 10.676], [5.203, 6.975, 5.908], [5.959, 5.837, 10.279], [8.313, 3.641, 7.877], [7.698, 10.342, 13.046], [10.163, 7.321, 14.508], [0.012, 2.103, 7.902], [10.212, 7.416, 9.864], [4.516, 6.73, 7.348], [3.172, 1.799, 6.028], [5.078, 5.465, 5.283], [3.427, 1.845, 7.639], [6.91, 5.066, 12.595], [9.922, 3.354, 10.132], [3.462, 0.288, 5.472], [4.916, 3.97, 7.595], [5.093, 9.958, 12.23], [6.562, 1.232, 11.271], [9.313, 2.744, 8.77], [3.077, 4.254, 15.271], [0.502, 9.185, 8.21], [0.195, 0.51, 15.833], [4.468, 4.29, 20.958], [1.991, 2.535, 22.716], [4.8, 6.04, 22.77], [10.05, 2.533, 22.77], [1.991, 6.038, 22.716], [3.503, 0.249, 14.51], [9.552, 5.761, 17.354], [3.357, 9.537, 21.243], [7.24, 9.539, 22.714], [5.945, 7.786, 22.344], [0.693, 4.282, 22.345], [4.467, 0.788, 20.959], [1.94, 7.788, 20.757], [0.692, 7.784, 22.344], [2.918, 8.372, 16.714], [0.123, 1.467, 18.28], [0.696, 0.783, 22.346], [8.608, 9.536, 21.242], [8.466, 6.019, 19.102], [2.894, 0.601, 16.998], [9.72, 0.784, 20.958], [9.471, 2.455, 16.991], [7.19, 7.784, 20.757], [8.507, 7.691, 17.08], [1.991, 9.535, 22.716], [0.768, 9.372, 18.103], [7.242, 6.039, 22.717], [6.815, 5.997, 15.263], [3.184, 9.527, 19.138], [6.899, 4.068, 18.64], [3.112, 4.468, 16.902], [5.706, 2.432, 18.962], [2.09, 7.837, 18.528], [1.955, 4.473, 18.568], [3.356, 6.039, 21.243], [5.942, 0.786, 22.345], [4.799, 9.536, 22.77], [7.238, 2.535, 22.715], [1.933, 9.905, 15.575], [9.448, 9.616, 17.126], [10.05, 6.034, 22.768], [1.94, 4.286, 20.76], [5.72, 3.931, 16.934], [8.607, 2.533, 21.244], [8.607, 6.034, 21.242], [4.797, 2.54, 22.771], [0.31, 4.015, 17.486], [5.889, 9.494, 18.917], [8.282, 9.73, 15.364], [9.718, 4.282, 20.959], [8.308, 2.552, 19.086], [3.357, 2.539, 21.242], [7.19, 0.786, 20.758], [2.827, 2.59, 18.962], [5.942, 4.288, 22.346], [9.713, 0.502, 13.865], [7.187, 4.288, 20.76], [5.995, 5.97, 18.511], [1.94, 0.789, 20.758], [9.718, 7.785, 20.956], [7.063, 7.764, 18.648], [5.643, 0.732, 16.903], [3.126, 6.095, 19.104], [6.863, 0.802, 18.72], [8.231, 0.822, 17.24], [4.468, 7.788, 20.956], [10.05, 9.534, 22.769], [1.816, 0.719, 18.682], [8.311, 4.176, 17.079], [5.318, 5.799, 16.521], [5.815, 7.917, 16.925], [5.764, 1.398, 13.884], [10.057, 9.332, 12.344], [3.86, 2.775, 15.149], [5.342, 8.515, 14.404], [5.044, 5.592, 13.094], [8.456, 9.467, 19.021], [4.422, 2.401, 17.323], [0.209, 8.429, 15.561], [1.32, 5.232, 12.934], [3.526, 4.844, 12.125], [8.387, 5.246, 13.952], [7.11, 8.042, 15.291], [8.337, 8.656, 12.344], [9.904, 4.517, 12.62], [7.12, 0.943, 15.521], [8.781, 2.029, 15.022], [4.552, 9.586, 17.402]]}, "structure_after_r2SCAN": {"cell_angstrom": [10.5, 10.5, 28.0], "elements": "Si Si O O O O Si Si O Si Si Si O O Si O O O O O Si Si Si O Si Si O O Si Si O Si O O O O O Si Si O O O O O O O O O O O Si O Si O O O Si O O O Si O O O O O O O O Si Si O O O O O O O O Hf Hf O Hf Hf O O Hf O O Hf Hf O O O Hf O O O O O O O Hf O O Hf Hf Hf Hf O O Hf Hf O O O Hf Hf O O O O O O Hf O O Hf Hf O O O O Hf O O Hf O O O Hf O Hf O O O O O Mg O Mg O Mg O Mg Sc Mg O Mg O Sc", "tags": "01010001011101111101010101100000111011110001101110110101101000011001101012222211222222211221121212121111111222211221222111212212121221111122111111111111111111111", "positions_angstrom": [[0.085, 1.847, 6.301], [1.113, 8.271, 9.43], [5.733, 1.923, 8.963], [1.58, 3.426, 11.56], [9.48, 2.924, 5.669], [9.494, 8.159, 6.24], [8.336, 3.964, 6.296], [1.363, 8.848, 12.465], [6.788, 7.422, 6.011], [3.207, 3.399, 11.493], [6.986, 2.001, 9.911], [4.63, 8.703, 13.037], [6.843, 3.628, 5.722], [4.353, 5.388, 14.724], [5.883, 7.395, 10.597], [3.8, 2.194, 12.449], [5.271, 7.406, 12.099], [0.936, 7.212, 13.09], [8.656, 5.58, 6.192], [1.069, 6.308, 18.089], [0.212, 9.227, 6.592], [10.441, 3.202, 11.672], [4.4, 2.756, 8.568], [10.117, 1.768, 12.302], [8.275, 7.118, 6.672], [8.693, 7.097, 9.751], [1.702, 8.87, 10.809], [4.267, 8.167, 5.229], [3.259, 9.254, 5.979], [3.869, 7.798, 8.348], [1.657, 8.867, 5.868], [5.261, 3.991, 5.983], [10.16, 5.863, 15.124], [8.589, 5.656, 10.408], [1.913, 4.211, 14.457], [4.216, 2.88, 5.358], [8.816, 7.359, 13.701], [6.436, 0.423, 12.538], [7.228, 4.96, 10.953], [3.671, 3.197, 9.938], [1.594, 2.156, 5.751], [10.28, 0.24, 6.104], [2.362, 7.375, 8.776], [4.907, 8.112, 9.562], [1.411, 10.164, 13.529], [8.092, 7.309, 8.293], [8.344, 1.496, 9.217], [3.049, 8.457, 12.986], [7.169, 3.519, 10.352], [3.715, 9.208, 7.55], [4.276, 1.61, 13.898], [7.505, 7.975, 10.648], [5.203, 6.975, 5.908], [6.037, 5.838, 10.23], [8.313, 3.641, 7.877], [7.838, 10.301, 12.951], [10.349, 7.28, 14.351], [0.012, 2.103, 7.902], [10.246, 7.462, 9.88], [4.516, 6.73, 7.348], [3.172, 1.799, 6.028], [5.078, 5.465, 5.283], [3.427, 1.845, 7.639], [7.01, 5.029, 12.533], [9.959, 3.358, 10.105], [3.462, 0.288, 5.472], [4.916, 3.97, 7.595], [5.236, 9.917, 12.13], [6.652, 1.239, 11.227], [9.313, 2.744, 8.77], [3.295, 4.214, 15.165], [0.502, 9.185, 8.21], [0.441, 0.465, 15.717], [4.846, 4.233, 20.782], [2.369, 2.477, 22.539], [5.178, 5.982, 22.593], [10.428, 2.475, 22.594], [2.369, 5.98, 22.54], [3.725, 0.196, 14.361], [9.868, 5.7, 17.192], [3.735, 9.479, 21.066], [7.618, 9.481, 22.538], [6.323, 7.728, 22.168], [1.071, 4.224, 22.169], [4.845, 0.73, 20.782], [2.318, 7.73, 20.581], [1.07, 7.726, 22.168], [3.231, 8.293, 16.534], [0.457, 1.419, 18.148], [1.074, 0.725, 22.169], [8.986, 9.478, 21.066], [8.812, 5.964, 18.931], [3.183, 0.533, 16.822], [10.098, 0.727, 20.781], [9.772, 2.394, 16.88], [7.568, 7.726, 20.581], [8.776, 7.634, 16.904], [2.369, 9.478, 22.539], [1.111, 9.324, 17.866], [7.62, 5.981, 22.541], [7.018, 5.964, 15.164], [3.522, 9.467, 18.957], [7.229, 4.031, 18.47], [3.392, 4.459, 16.783], [6.049, 2.393, 18.83], [2.417, 7.779, 18.352], [2.252, 4.434, 18.433], [3.734, 5.982, 21.067], [6.32, 0.728, 22.169], [5.177, 9.478, 22.593], [7.616, 2.478, 22.538], [2.183, 9.838, 15.446], [9.745, 9.556, 16.971], [10.428, 5.976, 22.591], [2.318, 4.229, 20.583], [5.992, 3.899, 16.803], [8.985, 2.476, 21.067], [8.985, 5.976, 21.066], [5.175, 2.482, 22.594], [0.6, 3.968, 17.37], [6.223, 9.449, 18.748], [8.553, 9.685, 15.21], [10.096, 4.224, 20.782], [8.66, 2.515, 18.895], [3.735, 2.481, 21.066], [7.568, 0.728, 20.582], [3.177, 2.533, 18.778], [6.32, 4.23, 22.17], [9.912, 0.445, 13.79], [7.565, 4.23, 20.583], [6.33, 5.915, 18.382], [2.318, 0.731, 20.582], [10.096, 7.727, 20.779], [7.381, 7.712, 18.493], [5.924, 0.706, 16.766], [3.474, 6.048, 18.917], [7.171, 0.756, 18.572], [8.53, 0.752, 17.1], [4.846, 7.73, 20.78], [10.428, 9.476, 22.593], [2.146, 0.669, 18.519], [8.61, 4.138, 16.89], [5.528, 5.758, 16.436], [6.079, 7.855, 16.81], [5.941, 1.377, 13.79], [10.214, 9.286, 12.322], [4.071, 2.734, 15.059], [5.554, 8.541, 14.334], [5.149, 5.564, 12.984], [8.81, 9.388, 18.867], [4.726, 2.361, 17.208], [0.444, 8.382, 15.385], [1.435, 5.172, 12.894], [3.583, 4.843, 12.07], [8.519, 5.167, 13.896], [7.341, 7.99, 15.176], [8.49, 8.635, 12.264], [10.001, 4.464, 12.587], [7.373, 0.912, 15.393], [9.012, 1.992, 14.91], [4.855, 9.534, 17.222]]}, "run_times": ["melt and quench of 2 cells with the learned potential PET-MAD, 64 runs (161 atoms): 1,972 to 5,791 s each on 4 vCPUs (AMD EPYC, Intel Xeon).", "r²SCAN relaxation, 128 runs (161 atoms): 85 to 767 s each on 16 vCPUs (AMD EPYC, Intel Xeon).", "HSE06 single point, 4 runs (161 atoms): 411 to 1,130 s each on 16 vCPUs (AMD EPYC, Intel Xeon)."]}